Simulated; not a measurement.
{"formula": "Mg2TiPd8", "space_group": "C2/m", "property": "plasma frequency and Fermi velocity", "method": {"name": "r²SCAN", "program": "The DFT code and BoltzTraP2 26.3.1", "known_error": "In our tests on 28 metals, its plasma frequencies missed the measured ones by 13% in the median and were mostly too high, most of all in the magnets Fe and FeSn, at 1.7 and 2.6 times the measured."}, "notes": ["BoltzTraP2 interpolated the bands from 947 irreducible k-points. The sums over the Fermi surface are at 300 K, without spin–orbit coupling. The plasma frequency is Drude's, unscreened. All electrons are taken to have one mean free path λ, which isn't calculated. Correlations that make electrons heavier are left out."], "structure": {"cell": {"a": 14.036, "b": 3.999, "c": 6.194, "beta": 106.21}, "sites": [["Mg", "4i", 0.2781, 0, 0.3482], ["Ti", "2a", 0, 0, 0], ["Pd", "4i", 0.0929, 0, 0.4498], ["Pd", "4i", 0.1777, 0, 0.9144], ["Pd", "4i", 0.3628, 0, 0.8201], ["Pd", "4i", 0.4588, 0, 0.2715]], "relaxed_in": "r²SCAN", "starting_structure": "a calculated one from the Alexandria database"}, "values": {"plasma_frequency_eV": 3.04, "rms_fermi_velocity_1e5_m_per_s": 3.08, "resistivity_times_mean_free_path_1e-16_ohm_m2": 20.0, "lowest_plasma_frequency_eV": 2.4, "highest_plasma_frequency_eV": 3.38, "resistivity_times_mean_free_path_along_best_axis_1e-16_ohm_m2": 17.6, "resistivity_times_mean_free_path_along_worst_axis_1e-16_ohm_m2": 24.9}, "ground_state": {"method": "r²SCAN", "program": "dft", "energy_above_hull_meV_per_atom": 54, "magnetic_order": "none"}, "notes_on_the_results": {"notes": ["The plasma frequency is 3.38 eV at 14° from the normal to the bc plane, 3.24 at 14° from c and 2.40 along b, with a root mean square of 3.04. On their own k-mesh, these sums have 0.56 states per eV and atom at the Fermi level.", "The resistivity times λ is 17.6 × 10⁻¹⁶ Ω m² normal to the bc plane, 18.8 along c and 24.9 along b, with a harmonic mean of 20.0."]}, "run_times": {"this_property": ["r²SCAN single point with band energies, 6 runs (11 atoms, 315 k-points): from 13 s (bands at 128 k-points) to 24 s (bands at 320 k-points) on 16 vCPUs (AMD EPYC), summing to 1.8 min.", "BoltzTraP2, band interpolation and Boltzmann transport, 3 runs (11 atoms, 6 bands): from 4 s (128 irreducible k-points) to 6 s (947 irreducible k-points) on 4 vCPUs (Intel Xeon), summing to 15 s.", "Together these used 29 vCPU-minutes."]}}